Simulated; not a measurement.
{"formula": "LaAg2Zn3", "space_group": "P6/mmm", "property": "optical response and colour of a metal", "method": {"name": "r²SCAN", "program": "dft", "known_error": "In our tests on 21 metals, its reflectance near 633 nm missed the measured one by 4 percentage points in the median, but by 19 to 28 in copper, TiN and AuAl₂, and in an earlier test by 38 in VN."}, "notes": ["The spectrum is that of independent particles, without local fields or spin–orbit coupling. The free electrons' damping isn't calculated, but taken as 0.1 eV. The transitions between bands are smeared by 0.1 eV, and their lifetimes, which would smooth peaks and dips, are left out.", "A reflectance is a flat surface's at normal incidence, and the colour is that of its mirror reflection in daylight. They and ε are means over polarisations. The film is free-standing and has that mean ε, and the sunlight is AM1.5G. The sphere is far smaller than the wavelength, and a value for a range is a mean over photon energy. The dip is the lowest clear local minimum from 390 to 750 nm, and its place is only rough.", "r²SCAN puts the filled d bands of Ag too high, so any transitions from them begin too low, in a true metal by some tenths of an eV. r²SCAN misplaces the f levels of La, so the transitions from or to them are unreliable.", "The lowest plasmon is taken as the first energy at which ε₁ rises through zero with an ε₂ under 2, or under 5 if that zero is sharp. The strongest peak of energy loss can lie far higher. Over 8 eV ε₁ often grazes zero, so the plasmon can be many eV wide, and another zero could have counted. Its energy hasn't been tested against measurement."], "values": {"unscreened_plasma_energy_of_free_electrons_eV": 5.1, "least_unscreened_plasma_energy_over_polarisations_eV": 5.0, "polarisation_of_plasmon_and_onset": "none, as they are those of the mean ε", "lowest_plasmon_eV": 11.27, "interband_onset_eV": null, "reflectance_percent": {"450 nm": 57, "550 nm": 65, "633 nm": 60, "650 nm": 60}, "permittivity_at_633_nm": {"ε1": -6.4, "ε2": 19}, "dip_in_reflectance": {"wavelength_nm": 390, "reflectance_percent": 32}, "interband_ε2": {"0.5 eV": 70, "0.75 eV": 55, "1 eV": 31, "1.25 eV": 23, "1.5 eV": 20, "2 eV": 19, "3 eV": 6.0, "5 eV": 7.3}, "plasmonic_quality_−ε1/ε2_at_633_nm": 0.33, "colour_CIELAB": {"L*": 84, "a*": -5, "b*": 7, "C*": 8}, "sunlight_absorbed_by_an_opaque_piece_percent": 34, "daylight_through_a_10_nm_film_percent": 27, "width_of_hyperbolic_range_eV": 0.0, "absorption_of_a_small_sphere_in_water_um2_per_um3": {"400 to 700 nm": 26, "700 to 1350 nm": 5.3}, "mean_interband_ε2_from_800_to_2500_nm": 38}, "structure": {"cell": {"a": 5.455, "c": 4.467}, "sites": [["La", "1a", 0, 0, 0], ["Ag", "2c", "1/3", "2/3", 0], ["Zn", "3g", 0.5, 0, 0.5]], "relaxed_in": "r²SCAN", "starting_structure": "a calculated one, made by putting other elements into a structure from the Materials Project or the Crystallography Open Database and relaxing it with the learned potential PET-OMat"}, "ground_state": {"method": "r²SCAN", "program": "dft", "energy_above_hull_meV_per_atom": 0, "magnetic_order": "none"}, "notes_on_the_results": {"notes": ["The free electrons' plasma energy is 5.10 eV (5.0 across c and 5.3 along c). The mean ε₁ first rises through zero at 3.10 eV, but with an ε₂ of 6.3 that is too damped to count as a plasmon. The lowest zero that is sharp, or has little loss, is the plasmon at 11.27 eV. By axis, the lowest plasmons are: none under 8 eV (a zero at 3.10 eV is too damped) across c and 3.09 eV along c.", "Up to 8 eV, the mean ε₂ of the transitions between bands has a local peak of 11 at 3.4 eV. It is already over 1 at 0.3 eV, the lowest energy that is looked at, so no onset is given. A clear window, in which it stays under 1 just above the plasmon, is looked for only where the plasmon lies under 5 eV.", "Between 0.5 and 5 eV, a small sphere of it in water absorbs with its most prominent peak at 2.92 eV, where its cross-section for each volume is 52 μm² per μm³ and ε is −2.6 + 4.4i. By 5 eV that cross-section has risen further, to 73. The sphere's plasmon needs ε₁ near −3.5 and a small ε₂.", "From 3.57 eV to 4.44 eV, ε₁ is negative for one polarisation and positive for another, and that is the widest of several such stretches. But to count as hyperbolic it has to be larger in size than ε₂ in both, and no such range is 0.05 eV wide. Within that stretch it comes nearest at 4.03 eV, where ε is −3.6 + 8.0i across c and 3.5 + 7.7i along c."]}, "run_times": {"this_property": ["r²SCAN single point with independent-particle optics (6 atoms, 640 k-points, 90 bands, k·p interpolation between the k-points): 40 s on 4 vCPUs (AMD EPYC)."]}}